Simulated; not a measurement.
{"property": "segregation of a dopant, solute or vacancy to a planar fault", "host": "Cu", "host_structure": "fcc", "fault": "extrinsic stacking fault on (1 1 1)", "guest": "Ni on a site of Cu", "series": ["Guests on sites of Cu at the extrinsic stacking fault on (1 1 1) in fcc Cu"], "definition": "A segregation energy is that of the cell with the guest at a site, less that with it at the reference, 12.4 Å from the fault's middle. A negative one means that the fault binds the guest.", "method": "r²SCAN, with plane waves and PAW, in a fixed periodic cell of 156 sites, in which the faults lie 27 Å apart and the guest 8.8 Å from its images. The learned potential PET-MAD, which knows no charge, relaxed 15 starts, with the guest or its neighbours pushed off each site. r²SCAN relaxed every atom, from each ideal site, keeping each start's symmetry. The plane waves faded out smoothly about a cutoff of 480 eV, with Gaussian smearing of 0.2 eV, and energies are taken to zero width. It was relaxed on 4×4×1 k-points, and its energy is on 7×7×2. The DFT code's search for lower electronic states ran on each final structure, on the coarser mesh, and included magnetic ones. PBEsol and RPBE repeated the main sites as single points on r²SCAN's structures, at 360 and 360 eV. The structures were scaled by 0.997 for PBEsol and 1.027 for RPBE, which brings the pure host to that functional's own volume. There is no spin–orbit coupling, and no vibration or temperature. Neighbours are listed out to 3.08 Å, or to 1.22 times the nearest one's distance if that is more.", "known_errors": "No segregation energy has been checked directly. The changes that they imply in an intrinsic fault's energy missed their check against four measured alloys of Cu and Ag, with 5 to 10% of solute: all fell, as measured, but the median error was 75% (8 mJ/m²), and the three of Cu fell too far. Wider or longer cells, or denser k-meshes, moved the energies of ten substitutional solutes in nonmagnetic elemental metals by 0.005 eV (5%) on average, and at most by 0.02. Larger cells weren't tried in compounds. A search with three times the starts and no symmetry changed one of 13 cases drawn at random, none of them an interstitial, by over 0.01 eV. That was Ni in TiN, by 0.06, which can leave its site in several directions. A metal's expansion is an estimate, corrected by the finer mesh's stress and a guessed stiffness, and can differ by 0.05 Å from its relaxed structure's.", "segregation_energy_on_the_site_nearest_the_fault's_middle_eV": {"r2SCAN": 0.015, "PBEsol": 0.016, "RPBE": 0.013}, "agreement": "The methods agree on the sign. They span 0.003, or 20% of their mean size.", "lowest_site_near_the_fault": {"height_ang": -4.14, "segregation_energy_eV": {"r2SCAN": 0.007, "PBEsol": 0.008, "RPBE": 0.005}}, "sites": [{"height_ang": 0.0, "segregation_energy_eV": {"r2SCAN": 0.015, "PBEsol": 0.016, "RPBE": 0.013}, "r2SCAN": {"without_the_guest": {"stacking": "cubic", "neighbours_ang": "12 Cu at 2.529", "bader_charge_e": 0.0}, "neighbours_ang": "12 Cu at 2.517", "move_off_the_site_ang": 0.0, "bader_charge_e": -0.08, "segregation_on_the_coarser_mesh_eV": -0.016}}, {"height_ang": -2.07, "segregation_energy_eV": {"r2SCAN": 0.021, "PBEsol": 0.022, "RPBE": 0.018}, "r2SCAN": {"without_the_guest": {"stacking": "hexagonal", "neighbours_ang": "12 Cu at 2.530", "bader_charge_e": 0.0}, "neighbours_ang": "12 Cu at 2.518", "move_off_the_site_ang": 0.0, "bader_charge_e": -0.08, "segregation_on_the_coarser_mesh_eV": 0.001}}, {"height_ang": -4.14, "segregation_energy_eV": {"r2SCAN": 0.007, "PBEsol": 0.008, "RPBE": 0.005}, "r2SCAN": {"without_the_guest": {"stacking": "cubic", "neighbours_ang": "9 Cu at 2.528, 3 Cu at 2.532", "bader_charge_e": 0.0}, "neighbours_ang": "9 Cu at 2.515, 3 Cu at 2.520", "move_off_the_site_ang": 0.0, "bader_charge_e": -0.08, "segregation_on_the_coarser_mesh_eV": 0.001}}, {"height_ang": -10.33, "segregation_energy_eV": {"r2SCAN": 0.0}, "r2SCAN": {"without_the_guest": {"stacking": "cubic", "neighbours_ang": "12 Cu at 2.528", "bader_charge_e": 0.0}, "neighbours_ang": "12 Cu at 2.516", "move_off_the_site_ang": 0.0, "bader_charge_e": -0.08, "segregation_on_the_coarser_mesh_eV": -0.001}}, {"height_ang": -12.39, "role": "the reference", "stands_at_eV": 0.0, "r2SCAN": {"without_the_guest": {"stacking": "cubic", "neighbours_ang": "12 Cu at 2.528", "bader_charge_e": 0.0}, "neighbours_ang": "12 Cu at 2.516", "move_off_the_site_ang": 0.0, "bader_charge_e": -0.08}}], "change_in_the_fault's_energy_for_each_percent_of_those_sites_mJ_per_m2": {"about": "It's an estimate for dilute guests spread at random, with no segregation. One part sums the energies on the 5 atomic planes of Cu nearest the fault, and is uncertain by about 0.7, from the reference alone. The other is from the fault's own stress, as each per cent changes the lattice by −0.038%, taken as alike along all axes.", "r2SCAN": 1.9, "its_parts": {"from_the_sites": 2.0, "from_the_lattice": -0.1}}, "relaxation_volume_at_the_reference_from_the_cell's_pressure_r2SCAN_ang3": -1.3, "clean_fault_r2SCAN": {"energy_mJ_per_m2": 52.7, "expansion_along_the_normal_ang": 0.01, "volume_for_each_site_ang3": 11.43}, "perfect_crystal_r2SCAN": {"space_group": "Fm-3m (225)", "unstrained_cell_to_which_the_indices_refer": {"a_ang": 3.576, "b_ang": 3.576, "c_ang": 3.576, "alpha": 90.0, "beta": 90.0, "gamma": 90.0}, "bulk_modulus_at_fixed_shape_and_sites_GPa": 162}, "structures_r2SCAN": {"about": "The atoms are those nearest the guest, in Å from it, with z along the fault's normal.", "cell_ang": [[7.585, -4.379, 0.0], [0.0, 8.759, 0.0], [0.0, 0.0, 26.848]], "at_a_height_of_0.0_ang": ["Ni 0.000 0.000 0.000", "Cu 1.258 2.179 0.000", "Cu 2.516 0.000 0.000", "Cu -1.258 -2.179 0.000", "Cu 1.258 -2.179 0.000", "Cu -2.516 0.000 0.000", "Cu -1.258 2.179 0.000", "Cu -1.257 -0.726 -2.057", "Cu 0.000 1.452 -2.057", "Cu -1.257 0.726 2.057", "Cu 1.257 -0.726 -2.057", "Cu 0.000 -1.452 2.057", "Cu 1.257 0.726 2.057", "Cu -2.530 -1.461 2.066", "Cu 2.530 1.461 -2.066", "Cu 2.530 -1.461 2.066", "Cu 0.000 -2.922 -2.066", "Cu 0.000 2.922 2.066", "Cu -2.530 1.461 -2.066", "Cu 0.000 0.000 -4.131", "Cu 0.000 0.000 4.131", "Cu 3.790 -0.728 -2.065", "Cu -2.526 -2.918 -2.065", "Cu 3.790 0.728 2.065", "Cu -1.264 3.647 -2.065", "Cu -2.526 2.918 2.065", "Cu -1.264 -3.647 2.065", "Cu 1.264 3.647 -2.065", "Cu 2.526 -2.918 -2.065", "Cu 1.264 -3.647 2.065"], "at_the_reference": ["Ni 0.000 0.000 0.000", "Cu 1.258 0.726 -2.053", "Cu 0.000 -1.452 -2.053", "Cu -1.258 0.726 -2.053", "Cu -1.258 -0.726 2.053", "Cu 1.258 -0.726 2.053", "Cu 0.000 1.452 2.053", "Cu 1.258 2.179 0.000", "Cu 2.517 0.000 0.000", "Cu -1.258 -2.179 0.000", "Cu 1.258 -2.179 0.000", "Cu -2.517 0.000 0.000", "Cu -1.258 2.179 0.000", "Cu 2.530 1.461 2.063", "Cu -2.530 -1.461 -2.062", "Cu 0.000 -2.922 2.063", "Cu 2.530 -1.461 -2.062", "Cu -2.530 1.461 2.063", "Cu 0.000 2.922 -2.062", "Cu 1.264 0.730 4.123", "Cu -1.264 -0.730 -4.123", "Cu 0.000 -1.460 4.123", "Cu 1.264 -0.730 -4.123", "Cu -1.264 0.730 4.123", "Cu 0.000 1.460 -4.123", "Cu -3.791 -0.728 2.062", "Cu 2.526 2.919 -2.062", "Cu -2.526 -2.919 2.062", "Cu 3.791 0.728 -2.062", "Cu -1.265 -3.647 -2.062"]}, "run_times": ["r²SCAN relaxation of the perfect crystal, in the DFT code (1 atoms): 12 s on 8 vCPUs (AMD EPYC).", "r²SCAN relaxation of a fault, with single points of it and of the perfect crystal, in the DFT code (13 atoms): 270 s on 16 vCPUs (AMD EPYC).", "a search of a guest's sites and forms on the learned potential PET-MAD (156 atoms): 78 s on 16 vCPUs (AMD EPYC).", "r²SCAN runs of the wide cell without a guest, in the DFT code, 2 runs (156 atoms): 150 to 492 s each on 16 vCPUs (AMD EPYC 9755, Intel Xeon).", "r²SCAN relaxation and single point of a guest at one site, in the DFT code, 5 runs (156 atoms): 2,132 to 4,712 s each on 16 vCPUs (AMD EPYC 9755, Intel Xeon, Intel Xeon 6975P-C).", "PBEsol search for the perfect crystal's volume, in the DFT code (1 atoms): 4 s on 8 vCPUs (AMD EPYC).", "PBEsol single points on r²SCAN's structures, in the DFT code, 4 runs (156 atoms): 616 to 1,626 s each on 16 vCPUs (AMD EPYC, AMD EPYC 9755, Intel Xeon, Intel Xeon 6975P-C).", "RPBE search for the perfect crystal's volume, in the DFT code (1 atoms): 6 s on 8 vCPUs (AMD EPYC).", "RPBE single points on r²SCAN's structures, in the DFT code, 4 runs (156 atoms): 701 to 1,308 s each on 16 vCPUs (AMD EPYC, Intel Xeon, Intel Xeon 6975P-C)."]}